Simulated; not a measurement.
{"formula": "Zr6AuIn", "space_group": "Pm-3", "property": "plasma frequency and Fermi velocity", "method": {"name": "r²SCAN", "program": "The DFT code and BoltzTraP2 26.3.1", "known_error": "In our tests on 28 metals, its plasma frequencies missed the measured ones by 13% in the median and were mostly too high, most of all in the magnets Fe and FeSn, at 1.7 and 2.6 times the measured."}, "notes": ["BoltzTraP2 interpolated the bands from 195 irreducible k-points. The sums over the Fermi surface are at 300 K, without spin–orbit coupling. The plasma frequency is Drude's, unscreened. All electrons are taken to have one mean free path λ, which isn't calculated. Correlations that make electrons heavier are left out."], "structure": {"cell": {"a": 5.565}, "sites": [["Zr", "6f", 0.2454, 0, 0.5], ["Au", "1a", 0, 0, 0], ["In", "1b", 0.5, 0.5, 0.5]], "relaxed_in": "r²SCAN", "starting_structure": "a calculated one from the Alexandria database"}, "values": {"plasma_frequency_eV": 3.17, "rms_fermi_velocity_1e5_m_per_s": 3.07, "resistivity_times_mean_free_path_1e-16_ohm_m2": 16.4}, "ground_state": {"method": "r²SCAN", "program": "dft", "energy_above_hull_meV_per_atom": 1, "magnetic_order": "none"}, "notes_on_the_results": {"notes": ["On their own k-mesh, these sums have 0.88 states per eV and atom at the Fermi level."]}, "run_times": {"this_property": ["r²SCAN single point with band energies, 2 runs (8 atoms, 250 k-points): 12 s (bands at 35 k-points) and 19 s (bands at 88 k-points) on 4 vCPUs (AMD EPYC).", "r²SCAN single point with band energies, 3 runs (8 atoms, 250 k-points): from 11 s (bands at 195 k-points) to 25 s (bands at 320 k-points) on 16 vCPUs (AMD EPYC), summing to 49 s.", "BoltzTraP2, band interpolation and Boltzmann transport, 3 runs (8 atoms, 9 bands): from 4 s (35 irreducible k-points) to 5 s (195 irreducible k-points) on 4 vCPUs (AMD EPYC), summing to 13 s.", "Together these used 16 vCPU-minutes."]}}